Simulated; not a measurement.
{"formula": "NaAgFeCl4", "space_group": "I2_12_12_1", "property": "relaxed structure and formation energy", "method": {"name": "r²SCAN+U (U = 2.5 eV on Fe)", "program": "dft", "known_error": "On oxides and halides with a U in our tests, it missed measured formation enthalpies by 0.03 eV per atom and volumes by 1% on average. Its competing phases and elements may have used any of our builds. Put on one zero, their energies agreed within 0.13 meV per atom in nine of ten, but about one magnetic run in fifty ended in another state."}, "notes": ["A learned potential took the relaxation's first steps, and DFT finished it. No distortion of lower symmetry was looked for, except any that an order of spins or orbitals brings, so the crystal may be unstable against one.", "The hull is built from a list of measured and predicted phases of these elements, in the same method. Most of those were relaxed by a learned potential and then loosely by DFT, which in a few left the potential's cell as it was.", "The energies of the metals with a U, and of O₂, F₂ and Cl₂, each have a shift that is fitted to measured formation enthalpies.", "A label such as Cl1 counts that element's sites, in the structure's order.", "The formation energy is relative to bcc Na, fcc Ag, Fe's fitted energy and Cl₂'s fitted energy.", "Our list of phases has no other structure of this formula, so none was compared.", "Its gap is called direct or indirect in the zone of the magnetic cell, which is twice as large as the crystal's primitive cell and folds its bands.", "In our tests on five chlorides and bromides, the gap in r²SCAN with a U was up to 1.5 eV too narrow.", "r²SCAN+U can choose the wrong magnetic order, or give one to a crystal that really has none.", "With a U, an order of the d orbitals can distort a crystal far more than it really does."], "caution": "Some of these results are doubtful; see the notes after them.", "values": {"formation_energy_eV_per_atom": -1.261, "energy_above_hull_meV_per_atom": 34, "band_gap_eV": 2.69, "gap_is_direct": false, "least_direct_gap_eV": 2.73, "density_g_per_cm3": 3.3, "volume_Å3_per_atom": 23.65, "magnetic_order": "antiferromagnetic", "kind_of_order_is_decided_in_this_method": true, "net_moment_μB_per_formula_unit": 0.0, "dimensions_of_bonding": 3, "is_polar": false, "nearest_neighbours_Å": {"Fe–Cl": 2.34, "Ag–Cl": 2.72, "Na–Cl": 2.77}, "neighbours": {"Na": "6 Cl (4 at 2.77 and 2 at 2.78 Å) [NaCl₆ octahedron]", "Ag": "6 Cl (2 at 2.72 and 4 at 2.78 Å) [AgCl₆ octahedron]", "Fe": "4 Cl at 2.34 Å [FeCl₄ tetrahedron, angles 107 to 114°]", "Cl1": "1 Fe at 2.34 Å, 2 Ag at 2.78 Å and 1 Na at 2.78 Å", "Cl2": "1 Fe at 2.34 Å, 1 Ag at 2.72 Å and 2 Na at 2.77 Å"}, "shortest_distances_of_other_pairs_Å": {"Na–Ag": 3.85, "Ag–Ag": 3.9, "Na–Na": 3.94}, "lowest_mixture_of_other_formulas": [{"formula": "FeCl2", "space_group": "C2/m", "share_of_atoms": 0.357, "formation_energy_eV_per_atom": -1.209, "structure_is_from": "the Materials Project"}, {"formula": "Na6FeCl8", "space_group": "Fm-3m", "share_of_atoms": 0.357, "formation_energy_eV_per_atom": -1.914, "structure_is_from": "the Materials Project"}, {"formula": "AgCl", "space_group": "Fm-3m", "share_of_atoms": 0.286, "formation_energy_eV_per_atom": -0.63, "structure_is_from": "the Materials Project"}], "energy_above_that_mixture_meV_per_atom": 34}, "structure": {"cell": {"a": 7.797, "b": 7.882, "c": 10.774}, "sites": [["Na", "4a", 0.0016, 0, 0.25], ["Ag", "4b", 0.25, 0.2481, 0], ["Fe", "4c", 0, 0.25, 0.6266], ["Cl", "8d", 0.0013, 0.4987, 0.5079], ["Cl", "8d", 0.2497, 0.2518, 0.2529]], "relaxed_in": "r²SCAN+U (U = 2.5 eV on Fe)", "before_relaxation": {"source": "a calculated one from the Alexandria database", "space_group": "Imma", "cell": {"a": 7.793, "b": 7.881, "c": 10.952}, "sites": [["Na", "4a", 0, 0, 0], ["Ag", "4c", 0.25, 0.25, 0.25], ["Fe", "4e", 0, 0.25, 0.6222], ["Cl", "8h", 0, 0.0091, 0.7427], ["Cl", "8i", 0.2434, 0.25, 0.4999]]}}, "notes_on_the_results": {"notes": ["The crystal's structure is within 0.1 Å of space group Imma.", "The crystal's relaxation began in space group Imma with 14 atoms in the primitive cell, and didn't keep that symmetry.", "Through its 6 Cl, Na shares edges with 2 Na and 4 Ag, and corners with 6 Fe. Through its 6 Cl, Ag shares edges with 4 Na and 2 Ag, and corners with 6 Fe. Through its 4 Cl, Fe shares corners with 6 Na and 6 Ag.", "Occupations of the d shells' natural orbitals, out of 1 for each spin, with U = 2.5 eV on Fe: Fe, majority 1.00 × 5 and minority 0.99, 0.10, 0.08, 0.06, 0.05.", "The electrons with a U may settle in several states, and this is the lowest that a search found in this cell. The orbitals with a U have less symmetry than the starting structure, and the atoms were free to follow."]}, "run_times": {"relaxation_and_ground_state": ["The learned potential PET-OMat, first guess at the structure, which DFT may not use (14 atoms): 11 s on 4 vCPUs (Intel Xeon).", "r²SCAN+U single point, 15 runs: from 15 s (14 atoms, 3×3×3 k-mesh, light settings) to 77 s (28 atoms, 12 k-points, spin-polarised, light settings) on 4 vCPUs (Intel Xeon), summing to 10 min.", "r²SCAN+U single point, 5 runs (28 atoms, 16 k-points, spin-polarised, light settings): 19 to 42 s each on 16 vCPUs (Intel Xeon), summing to 2.5 min.", "r²SCAN+U search for the lowest filling of the orbitals, 3 runs (spin-polarised, light settings): from 76 s (28 atoms, 4 k-points) to 4.8 min (14 atoms, 2×2×2 k-mesh) on 4 vCPUs (Intel Xeon), summing to 9.3 min.", "r²SCAN+U relaxation, 6 runs (spin-polarised): from 19 s (14 atoms, 3×3×3 k-mesh, 6 steps) to 61 s (28 atoms, 64 k-points, 2 steps) on 16 vCPUs (Intel Xeon), summing to 3.5 min.", "r²SCAN+U single point with band energies, 3 runs (28 atoms, 64 k-points, spin-polarised): from 63 s (bands at 6 k-points) to 1.8 min (bands at 54 k-points) on 16 vCPUs (Intel Xeon), summing to 4.3 min.", "Together these used 4.1 vCPU-hours."]}}